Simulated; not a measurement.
{"formula": "La3FeAl3Ge2", "space_group": "P-62m", "property": "orbital make-up of the electronic states", "method": {"name": "r²SCAN, with Löwdin's projections of the states", "program": "our DFT code", "known_error": "In our tests on 61 crystals, our DFT code and VASP agreed within 0.05 eV on a centre and 1 point on a share nine times in ten, but another choice of orbitals often changes a share by 10 to 60% of itself, and typically moves a centre by 0.1 eV, or by 0.3 for an early metal's d and 0.7 for a metal's p."}, "notes": ["Our DFT code projects the states on free atoms' orbitals, made orthogonal by Löwdin's method, and our own script averages over energy, so counts and shares are approximate.", "A shell's centre is the mean energy of the middle 80% of its filled states, over all its element's atoms, and its marks are the means around their 10% and 90% points. Its count includes its share of the bonds, so a formally empty shell has one too.", "Energies are from the Fermi level, and states are counted down to −12 eV, or −17 for La 5d, Al 3p, Ge 4s and Ge 4p. A shell may have gaps between its marks, so its centre is a mean and needn't be a level. Weight in a distant band can pull a mark far out, and the centre too.", "Densities of states are of both spins, and are converged to about 5%, except beside narrow peaks and in dips. Those at the Fermi level are averaged over about 0.1 eV, so beside a steep edge they take in its tail.", "The rest of the states lies in shells that aren't named, such as most elements' outer s, or in no orbital, as between the atoms. Most metals' empty p shells aren't projected on, so their neighbours' counts and shares take in part of that weight.", "The d shell of La is wide enough to take in part of the neighbours' states, so its weight in the filled states and at the Fermi level can be too high.", "The f shell of La is empty in the free atom, so its count is mixed in from other states, and its weight in the filled states and at the Fermi level depends much on the projection.", "The remaining notes are on the crystal's structure and ground state.", "r²SCAN puts the magnetic metals Cr, Fe and Co too low in energy beside many of their compounds, so one that has been made can seem unstable, most of all where that element is among its competing phases.", "r²SCAN can give a metal moments that are too large, or that the real one lacks, and can choose the wrong order."], "values": {"filled_shells": {"La 5d": {"electrons_per_atom": 2.3, "centre_eV": -2.35, "lower_mark_eV": -6.8, "upper_mark_eV": -0.6}, "La 4f": {"electrons_per_atom": 0.2, "centre_eV": -1.61, "lower_mark_eV": -4.4, "upper_mark_eV": -0.5}, "Fe 3d": {"electrons_per_atom": 6.7, "centre_eV": -2.4, "lower_mark_eV": -3.6, "upper_mark_eV": -0.6}, "Al 3p": {"electrons_per_atom": 2.1, "centre_eV": -2.8, "lower_mark_eV": -7.1, "upper_mark_eV": -0.8}, "Ge 4s": {"electrons_per_atom": 1.3, "centre_eV": -8.33, "lower_mark_eV": -9.0, "upper_mark_eV": -5.4}, "Ge 4p": {"electrons_per_atom": 2.9, "centre_eV": -2.17, "lower_mark_eV": -4.7, "upper_mark_eV": -0.9}}, "states_at_the_fermi_level_per_eV_per_atom": 0.18, "mean_states_per_eV_per_atom_in_ranges_from_the_fermi_level": {"−1.5 to 0 eV": 0.67, "−0.3 to 0 eV": 0.19, "0 to 0.3 eV": 0.41, "0 to 1.5 eV": 0.61}, "shares_at_the_fermi_level_percent": {"La 5d": 40, "Fe 3d": 39, "Al 3p": 8, "La 4f": 3, "Ge 4p": 3, "the rest": 7}, "states_at_the_fermi_level_per_eV_per_atom_of_its_element": {"La 5d": 0.22, "La 4f": 0.018, "Fe 3d": 0.62, "Al 3p": 0.041, "Ge 4s": 0.001, "Ge 4p": 0.024}}, "structure": {"cell": {"a": 7.311, "c": 4.377}, "sites": [["La", "3f", 0.4056, 0, 0], ["Fe", "1a", 0, 0, 0], ["Al", "3g", 0.7821, 0, 0.5], ["Ge", "2d", "1/3", "2/3", 0.5]], "relaxed_in": "r²SCAN", "starting_structure": "a calculated one from the Alexandria database"}, "ground_state": {"method": "r²SCAN", "program": "our DFT code", "energy_above_hull_meV_per_atom": 66, "magnetic_order": "antiferromagnetic"}, "notes_on_the_results": {"notes": ["Within 1.5 eV of the Fermi level the density of states, per eV and atom and averaged over about 0.1 eV, is highest (1.16) at the upper end of that range. Within 1.5 eV of the Fermi level it is lowest (0.13) at −0.10 eV."]}, "run_times": {"this_property": ["Our DFT code, r²SCAN single point with density of states (18 atoms, 144 k-points, 968-point k-mesh for the density of states, spin-polarised): 71 s on 16 vCPUs (AMD EPYC)."]}}